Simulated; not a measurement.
{"formula": "LaNi4Ga8", "space_group": "I4/mmm", "property": "optical response and colour of a metal", "method": {"name": "r²SCAN", "program": "dft", "known_error": "In our tests on 21 metals, its reflectance near 633 nm missed the measured one by 4 percentage points in the median, but by 19 to 28 in copper, TiN and AuAl₂, and in an earlier test by 38 in VN."}, "notes": ["The spectrum is that of independent particles, without local fields or spin–orbit coupling. The free electrons' damping isn't calculated, but taken as 0.1 eV. The transitions between bands are smeared by 0.1 eV, and their lifetimes, which would smooth peaks and dips, are left out.", "A reflectance is a flat surface's at normal incidence, and the colour is that of its mirror reflection in daylight. They and ε are means over polarisations. The film is free-standing and has that mean ε, and the sunlight is AM1.5G. The sphere is far smaller than the wavelength, and a value for a range is a mean over photon energy.", "r²SCAN misplaces the f levels of La, so the transitions from or to them are unreliable.", "The lowest plasmon is taken as the first energy at which ε₁ rises through zero with an ε₂ under 2, or under 5 if that zero is sharp. The strongest peak of energy loss can lie far higher. Over 8 eV ε₁ often grazes zero, so the plasmon can be many eV wide, and another zero could have counted. Its energy hasn't been tested against measurement."], "structure": {"cell": {"a": 8.641, "c": 5.121}, "sites": [["La", "2a", 0, 0, 0], ["Ni", "8f", 0.25, 0.25, 0.25], ["Ga", "8i", 0.3466, 0, 0], ["Ga", "8j", 0.2727, 0.5, 0]], "relaxed_in": "r²SCAN", "starting_structure": "a calculated one from the Alexandria database"}, "values": {"unscreened_plasma_energy_of_free_electrons_eV": 4.28, "least_unscreened_plasma_energy_over_polarisations_eV": 3.73, "polarisation_of_plasmon_and_onset": "across c", "lowest_plasmon_eV": 14.85, "interband_onset_eV": null, "reflectance_percent": {"450 nm": 50, "550 nm": 53, "633 nm": 54, "650 nm": 54}, "permittivity_at_633_nm": {"ε1": 1.1, "ε2": 21}, "interband_ε2": {"0.5 eV": 64, "0.75 eV": 45, "1 eV": 36, "1.25 eV": 27, "1.5 eV": 24, "2 eV": 21, "3 eV": 17, "5 eV": 12}, "colour_CIELAB": {"L*": 77, "a*": 1, "b*": 3, "C*": 3}, "sunlight_absorbed_by_an_opaque_piece_percent": 41, "daylight_through_a_10_nm_film_percent": 23, "width_of_hyperbolic_range_eV": 0.0, "absorption_of_a_small_sphere_in_water_um2_per_um3": {"400 to 700 nm": 13, "700 to 1350 nm": 5.1}, "mean_interband_ε2_from_800_to_2500_nm": 37}, "ground_state": {"method": "r²SCAN", "program": "dft", "energy_above_hull_meV_per_atom": 97, "magnetic_order": "none"}, "notes_on_the_results": {"notes": ["The free electrons' plasma energy is 4.28 eV (4.5 across c and 3.7 along c). The plasmon is given for light polarised across c, where the crystal conducts best. That polarisation's ε₁ first rises through zero at 1.83 eV, but with an ε₂ of 21 that is too damped to count as a plasmon. The lowest zero that is sharp, or has little loss, is the plasmon at 14.85 eV.", "For light polarised across c, the ε₂ of the transitions between bands is already over 1 at 0.3 eV, the lowest energy that is looked at, so no onset is given. A clear window, in which it stays under 1 just above the plasmon, is looked for only where the plasmon lies under 5 eV.", "The absorption of a small sphere of it in water has no strong, clear peak between 0.5 and 5 eV, but rises to 44 μm² per μm³ by 5 eV. The sphere's plasmon needs ε₁ near −3.5 and a small ε₂.", "From 0.75 eV to 1.83 eV, ε₁ is negative for one polarisation and positive for another, and that is the widest of several such stretches. But to count as hyperbolic it has to be larger in size than ε₂ in both, and no such range is 0.05 eV wide. Within that stretch it comes nearest at 1.32 eV, where ε is −8.8 + 26i across c and 6.3 + 29i along c."]}, "run_times": {"this_property": ["r²SCAN single point with independent-particle optics (13 atoms, 320 k-points, 80-point k-mesh for the optics, 186 bands, k·p interpolation between the k-points): 2.2 min on 4 vCPUs (Intel Xeon)."]}}